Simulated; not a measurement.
{"formula": "ScPSe4", "space_group": "C2/m", "property": "refractive index and optical absorption", "method": {"name": "r²SCAN+rVV10 by independent particles, moved to HSE06's gap, without excitons, local fields, phonons or spin–orbit coupling", "program": "dft", "known_error": "In our tests on 54 crystals with direct gaps over 1.2 eV, it missed the refractive index measured below the gap by 3% on average, while Abbe numbers were about a quarter too high, and absorption near the edge was often only half the measured."}, "notes": ["Local fields would lower the index and the absorption most for light polarised perpendicular to its layers. In our tests on four layered semiconductors, that index less the one within the layers was 0.2 to 0.6 too high, so a large birefringence may be half the real one, and a small one many times too small or of the wrong sign.", "The onsets share the error of HSE06's gap. In our tests on 150 semiconductors to which it gave 1 to 4 eV, HSE06 missed the measured gap by 0.3 eV on average, and was up to about 1 eV too narrow in ionic ones.", "Coordinates of k are in the reciprocal axes of the conventional cell."], "caution": "Some of these results are doubtful; see the notes after them.", "values": {"refractive_index_at_long_wavelengths": 2.7, "electronic_permittivity": 7.3, "refractive_index_at_589_nm": 3.25, "refractive_index_at_589_nm_by_polarisation": {"at 13° from c": 2.95, "along b": 3.02, "at 12° from a": 3.74}, "birefringence_at_long_wavelengths": 0.339, "birefringence_at_589_nm": 0.787, "abbe_number": null, "onset_of_direct_absorption_at_1_per_μm_eV": 1.97, "onset_above_band_gap_eV": 0.46, "onset_of_direct_absorption_at_10_per_μm_eV": 2.28, "direct_absorption_at_589_nm_per_μm": 4.0, "efficiency_of_an_ideal_solar_cell_0.5_μm_thick_by_direct_absorption_percent": 19.9}, "structure": {"cell": {"a": 11.754, "b": 7.956, "c": 6.62, "beta": 91.26}, "sites": [["Sc", "4g", 0, 0.2467, 0], ["P", "4i", 0.1996, 0, 0.8262], ["Se", "4i", 0.1424, 0, 0.1448], ["Se", "4i", 0.3922, 0, 0.785], ["Se", "8j", 0.1308, 0.2254, 0.6799]], "relaxed_in": "r²SCAN+rVV10", "starting_structure": "a calculated one from the Open Quantum Materials Database"}, "ground_state": {"method": "r²SCAN+rVV10", "program": "dft", "energy_above_hull_meV_per_atom": 0, "magnetic_order": "none"}, "notes_on_the_results": {"notes": ["Every transition is moved up by 0.53 eV, which makes the least direct gap 1.61 eV, as in HSE06. The band gap in HSE06 is 1.51 eV, and without phonons nothing is absorbed between the two.", "The transition across r²SCAN+rVV10's least direct gap, at a point near k = (0, 0, 0.27), is forbidden or nearly so: its Kane energy 2|p|²/m is under 0.01 eV. The first transition at that point whose mean Kane energy is 1 eV or more lies 0.61 eV higher.", "Direct absorption that is under 1 per μm, but can still matter in a thick piece, begins at the least direct gap of 1.61 eV.", "Some polarisation reaches 1 per μm at 1.77 eV, and at 2.02 eV all of them do, a spread of 0.25 eV. The first polarisation lies along b and the last at 24° from c, 90° apart.", "Up to 9 eV, the mean ε₂, smoothed by 0.1 eV, has a peak of 8.8 at 5.4 eV.", "Light of 589 nm lies above the direct gap, so the index there is the real part of a complex one, which we haven't tested and which can change fast with the wavelength. The mean index rises by 0.0833 from 656 to 486 nm, for an Abbe number of 27.1, which doesn't count, since the crystal absorbs at or near those wavelengths.", "Sunlight (AM1.5G) offers 28.7 mA/cm² above the band gap of 1.51 eV, of which a film 500 nm thick on a mirror, with no reflection at its front, absorbs 18.0 by direct transitions. With only the radiative loss of a perfect absorber with that gap, a film's efficiency would be 19.9%.", "The remaining notes are on the crystal's structure and ground state.", "At its size, the gap in r²SCAN+rVV10 is typically 20 to 40% too narrow, by our tests, and can be under half the real one."]}, "run_times": {"this_property": ["HSE06 single point with band energies (12 atoms, 50 k-points, bands at 5 k-points): 28 s on 16 vCPUs (AMD EPYC).", "r²SCAN+rVV10 single point with independent-particle optics (12 atoms, 50 k-points, 147 bands, k·p interpolation between the k-points): 70 s on 4 vCPUs (AMD EPYC).", "r²SCAN+rVV10 single point with independent-particle optics (12 atoms, 50 k-points, 1 k-point for the optics, 29 empty bands): 34 s on 4 vCPUs (AMD EPYC).", "Together these used 14 vCPU-minutes."]}}